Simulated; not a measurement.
{"material": "amorphous La₀.₅Ti₀.₅O₁.₀₇N₀.₄₆ on GaN", "family": "amorphous insulators on GaN and silicon carbide", "design": {"channel": "GaN", "host": "La", "guest": "Ti", "share": 0.5, "nitrogen": 0.3}, "what": "one cell of amorphous La₀.₅Ti₀.₅O₁.₀₇N₀.₄₆", "formula": "La20Ti20N18O43", "method": "Quenched from the melt with the learned potential PET-MAD, which also gave the vibrations, and relaxed with its cell in r²SCAN (our DFT code). The gap with vibrations is from one snapshot, so its difference from the gap at rest is noisy. A gap is at Γ. It passes over one filled level for every 20 anions, and up to as many empty ones that are spread over fewer than ten atoms. The optical permittivity is from r²SCAN in VASP.", "check_against_measurements": {"summary": "Barriers for holes were compared with 18 photoemission values from three groups, mostly of simple oxides on GaN. A change of insulator within one group's values was 0.63 eV off, against 1.03 eV for predicting no change, but among the metal oxides alone it was hardly better than predicting no change. Barriers for electrons failed the same check (1.6 eV off, no better than no change), and oxynitrides, the interface's own dipole and the other properties are unchecked.", "properties": {"barrier for holes": {"bar": "missed, with an error in a change of 0.63 eV, where 0.5 was allowed and predicting no change gives 1.03", "least_change_taken_as_resolved": "0.65 eV"}}, "failed": {"barrier for electrons": "an error in a change of 1.63 eV, against a bar of 0.50 and 1.60 for predicting no change"}}, "known_limit": "Against 12 measured cases on GaN and SiC, ten of this method's conduction edges were within about 0.8 eV, as often high as low. MgO's was about 3 eV too low, and that of an oxide of Al and Ti 1.5 eV too high. So a change in the barrier for electrons between insulators was no better than predicting none.", "caveats": ["By our own rule, a cell is partly crystallised if its cations' strongest Bragg peak is over half a perfect crystal's. Glassy ones have 0.15 to 0.4 of it, and some lie between.", "The hybrid's gaps of these glasses can miss those of real films by about 2 eV either way. Silica's is 9.9 eV against a measured 8.9 (Afanas'ev and Stesmans, 2000), and MgO's barriers on GaN are 2.3 eV for holes and 0.1 for electrons, against a measured 1.2 and 2.8 (Supardan and colleagues, 2019)."], "quench_ps": 13.8, "partly_crystallised": false, "density_g_cm3": 5.063, "optical_permittivity_zz": 5.124, "gap_ev": {"r2scan": 2.53, "hse06": 3.448, "dielectric_dependent_pbe0": 3.758, "dielectric_dependent_pbe0_with_vibrations": 3.541}, "cations": {"La": {"anions_around": 6.75, "median_bond_angstrom": 2.504}, "Ti": {"anions_around": 4.95, "median_bond_angstrom": 1.926}}, "largest_force_left_ev_angstrom": 0.053, "structure_from_learned_potential": {"lattice_angstrom": [[11.533, 0.0, 0.0], [0.0, 11.533, 0.0], [0.0, 0.0, 11.533]], "sites_fractional": [["O", 0.4523, 0.1619, 0.6576], ["N", 0.0909, 0.3859, 0.225], ["Ti", 0.5331, 0.4695, 0.7153], ["N", 0.8574, 0.4928, 0.7084], ["La", 0.2903, 0.2571, 0.5254], ["Ti", 0.2093, 0.8765, 0.957], ["N", 0.2757, 0.8921, 0.3115], ["Ti", 0.8294, 0.6107, 0.1089], ["O", 0.7727, 0.7131, 0.8158], ["O", 0.5931, 0.894, 0.7105], ["La", 0.6915, 0.1314, 0.0919], ["O", 0.4735, 0.2138, 0.4399], ["Ti", 0.5019, 0.9917, 0.6184], ["O", 0.3859, 0.6745, 0.7227], ["N", 0.6232, 0.591, 0.6449], ["La", 0.8911, 0.6797, 0.4067], ["La", 0.1489, 0.574, 0.1361], ["La", 0.4832, 0.2166, 0.8532], ["N", 0.5811, 0.5011, 0.3237], ["La", 0.5601, 0.7289, 0.8336], ["O", 0.0304, 0.515, 0.464], ["Ti", 0.4105, 0.5596, 0.3202], ["Ti", 0.0206, 0.3775, 0.368], ["La", 0.642, 0.8123, 0.2238], ["O", 0.3639, 0.9604, 0.693], ["O", 0.3687, 0.4855, 0.102], ["O", 0.6711, 0.3278, 0.216], ["O", 0.8852, 0.737, 0.6032], ["N", 0.3661, 0.4021, 0.3393], ["N", 0.9855, 0.108, 0.2268], ["Ti", 0.764, 0.397, 0.5871], ["N", 0.057, 0.8879, 0.994], ["N", 0.6745, 0.3167, 0.4527], ["La", 0.7928, 0.3293, 0.8689], ["N", 0.2851, 0.0217, 0.9928], ["O", 0.8199, 0.9751, 0.064], ["O", 0.7677, 0.5249, 0.4757], ["O", 0.0914, 0.257, 0.4376], ["O", 0.2748, 0.1543, 0.3263], ["N", 0.6557, 0.0909, 0.5673], ["Ti", 0.4276, 0.9602, 0.9989], ["La", 0.2699, 0.5736, 0.5973], ["La", 0.1288, 0.3397, 0.8614], ["La", 0.2759, 0.2773, 0.167], ["N", 0.8975, 0.3141, 0.5673], ["O", 0.4416, 0.6127, 0.4679], ["O", 0.7978, 0.4864, 0.0154], ["Ti", 0.3062, 0.8165, 0.7131], ["O", 0.9751, 0.6583, 0.0592], ["La", 0.1166, 0.0564, 0.3747], ["Ti", 0.5138, 0.3269, 0.3272], ["O", 0.4045, 0.8347, 0.9033], ["O", 0.8831, 0.3133, 0.3092], ["O", 0.9284, 0.0636, 0.5497], ["O", 0.4727, 0.2313, 0.2017], ["O", 0.6739, 0.7285, 0.4136], ["O", 0.2481, 0.7553, 0.0746], ["O", 0.8356, 0.7576, 0.228], ["Ti", 0.3386, 0.7835, 0.2027], ["La", 0.7965, 0.1395, 0.4085], ["O", 0.543, 0.0623, 0.96], ["O", 0.8359, 0.5331, 0.2505], ["O", 0.6641, 0.0313, 0.2755], ["La", 0.0608, 0.9085, 0.6227], ["N", 0.6376, 0.3373, 0.6996], ["O", 0.8649, 0.2398, 0.0479], ["Ti", 0.0068, 0.4688, 0.624], ["O", 0.4783, 0.9388, 0.4791], ["La", 0.5968, 0.4735, 0.0789], ["Ti", 0.5811, 0.2268, 0.5709], ["O", 0.9432, 0.9207, 0.7817], ["Ti", 0.9813, 0.2513, 0.1577], ["O", 0.7751, 0.1272, 0.8529], ["O", 0.0851, 0.5809, 0.7036], ["O", 0.6226, 0.3013, 0.9693], ["Ti", 0.7856, 0.637, 0.6813], ["O", 0.1528, 0.1026, 0.5844], ["N", 0.2558, 0.6572, 0.3016], ["La", 0.4478, 0.0409, 0.3146], ["N", 0.2301, 0.7798, 0.5631], ["Ti", 0.607, 0.602, 0.4679], ["O", 0.096, 0.2386, 0.0355], ["O", 0.3223, 0.3264, 0.9249], ["O", 0.6806, 0.6705, 0.0769], ["O", 1.0, 0.2012, 0.779], ["N", 0.1724, 0.8287, 0.7988], ["Ti", 0.3518, 0.4825, 0.9469], ["La", 0.9926, 0.7312, 0.8574], ["Ti", 0.7382, 0.4176, 0.3272], ["La", 0.7703, 0.9931, 0.7116], ["O", 0.1979, 0.525, 0.9358], ["La", 0.9639, 0.8943, 0.1686], ["O", 0.4604, 0.9037, 0.1501], ["O", 0.0467, 0.8349, 0.3939], ["N", 0.1226, 0.351, 0.6505], ["O", 0.4704, 0.6879, 0.2212], ["Ti", 0.2023, 0.7816, 0.4014], ["La", 0.9626, 0.0666, 0.937], ["O", 0.4008, 0.4146, 0.6466], ["Ti", 0.0237, 0.2123, 0.6171], ["N", 0.4998, 0.5096, 0.8754]]}, "structure_after_r2scan": {"lattice_angstrom": [[11.735, -0.039, 0.12], [-0.039, 11.349, -0.425], [0.12, -0.425, 11.532]], "sites_fractional": [["O", 0.4514, 0.1673, 0.6384], ["N", 0.0911, 0.3821, 0.2251], ["Ti", 0.5308, 0.4693, 0.7188], ["N", 0.8548, 0.5129, 0.7098], ["La", 0.2921, 0.2631, 0.5199], ["Ti", 0.2036, 0.8844, 0.9735], ["N", 0.2783, 0.8868, 0.3149], ["Ti", 0.83, 0.612, 0.1147], ["O", 0.7598, 0.736, 0.8152], ["O", 0.5914, 0.8972, 0.7029], ["La", 0.6871, 0.1366, 0.0976], ["O", 0.4775, 0.2219, 0.432], ["Ti", 0.5067, 0.9924, 0.6092], ["O", 0.3859, 0.6915, 0.7296], ["N", 0.6161, 0.5929, 0.6519], ["La", 0.8921, 0.6838, 0.4121], ["La", 0.1501, 0.5591, 0.1168], ["La", 0.5259, 0.1849, 0.837], ["N", 0.5813, 0.5033, 0.3317], ["La", 0.5541, 0.7406, 0.8378], ["O", 0.0233, 0.5167, 0.471], ["Ti", 0.4054, 0.5615, 0.3245], ["Ti", 0.02, 0.3767, 0.3687], ["La", 0.6364, 0.8093, 0.247], ["O", 0.3792, 0.982, 0.7134], ["O", 0.361, 0.4664, 0.0921], ["O", 0.6654, 0.3306, 0.2139], ["O", 0.8596, 0.7576, 0.5996], ["N", 0.3701, 0.3985, 0.3304], ["N", 0.9883, 0.1128, 0.2218], ["Ti", 0.7599, 0.4026, 0.5885], ["N", 0.0516, 0.8931, 0.9995], ["N", 0.6827, 0.3159, 0.4535], ["La", 0.8007, 0.3279, 0.8655], ["N", 0.2811, 0.0285, 0.0418], ["O", 0.8161, 0.9758, 0.0554], ["O", 0.763, 0.5313, 0.4799], ["O", 0.0864, 0.2576, 0.4385], ["O", 0.2754, 0.1525, 0.3283], ["N", 0.6541, 0.0864, 0.563], ["Ti", 0.4223, 0.9641, 0.0201], ["La", 0.2682, 0.5832, 0.6166], ["La", 0.1652, 0.2778, 0.839], ["La", 0.2813, 0.2542, 0.1564], ["N", 0.8931, 0.3155, 0.5758], ["O", 0.4356, 0.6202, 0.4735], ["O", 0.7949, 0.487, 0.0128], ["Ti", 0.3131, 0.8387, 0.7265], ["O", 0.9735, 0.6579, 0.0614], ["La", 0.1163, 0.051, 0.3661], ["Ti", 0.5131, 0.326, 0.3184], ["O", 0.3912, 0.849, 0.9089], ["O", 0.8809, 0.3181, 0.3095], ["O", 0.9408, 0.0638, 0.5292], ["O", 0.4756, 0.2123, 0.1962], ["O", 0.6674, 0.7357, 0.4307], ["O", 0.2414, 0.7493, 0.0736], ["O", 0.8311, 0.763, 0.2437], ["Ti", 0.3363, 0.772, 0.2005], ["La", 0.8044, 0.1408, 0.404], ["O", 0.543, 0.0525, 0.9754], ["O", 0.833, 0.5338, 0.251], ["O", 0.6694, 0.0275, 0.2762], ["La", 0.0774, 0.9241, 0.6294], ["N", 0.6397, 0.3386, 0.6962], ["O", 0.8634, 0.2392, 0.046], ["Ti", 0.004, 0.4788, 0.633], ["O", 0.4767, 0.9268, 0.4725], ["La", 0.5943, 0.4819, 0.0803], ["Ti", 0.5828, 0.2277, 0.5624], ["O", 0.9422, 0.9172, 0.7779], ["Ti", 0.9838, 0.2524, 0.1511], ["O", 0.7582, 0.1208, 0.8372], ["O", 0.0776, 0.6091, 0.7013], ["O", 0.6287, 0.3039, 0.9656], ["Ti", 0.7744, 0.6491, 0.68], ["O", 0.1637, 0.1108, 0.5796], ["N", 0.2565, 0.6494, 0.2982], ["La", 0.4438, 0.0373, 0.3176], ["N", 0.24, 0.7926, 0.5722], ["Ti", 0.599, 0.6081, 0.4759], ["O", 0.0931, 0.2349, 0.0208], ["O", 0.3571, 0.2926, 0.9075], ["O", 0.684, 0.6729, 0.0888], ["O", 0.0, 0.1825, 0.7632], ["N", 0.1757, 0.8523, 0.8077], ["Ti", 0.3602, 0.4539, 0.9368], ["La", 0.9862, 0.7373, 0.8538], ["Ti", 0.7361, 0.4222, 0.3306], ["La", 0.7744, 0.9705, 0.6878], ["O", 0.2076, 0.4819, 0.918], ["La", 0.9452, 0.8997, 0.165], ["O", 0.4614, 0.888, 0.1537], ["O", 0.0583, 0.832, 0.4092], ["N", 0.1156, 0.3619, 0.6573], ["O", 0.4663, 0.6715, 0.2161], ["Ti", 0.2104, 0.7789, 0.4083], ["La", 0.9484, 0.0641, 0.9319], ["O", 0.3986, 0.422, 0.6468], ["Ti", 0.0177, 0.2172, 0.6057], ["N", 0.5003, 0.5192, 0.878]]}, "run_times": ["r²SCAN and HSE06 on the channel's crystal in our DFT code (4 atoms): 11 s on 16 vCPUs (Intel Xeon).", "melt, quench and vibrations of the glass with PET-MAD, 6 runs (101 atoms): 1,423 to 3,233 s each on 4 vCPUs (AMD EPYC).", "r²SCAN relaxation of the glass in our DFT code, 6 runs (101 atoms): 284 to 689 s each on 16 vCPUs (AMD EPYC, Intel Xeon).", "levels of the glass in our DFT code, once with HSE06 and twice with dielectric-dependent PBE0, 6 runs (101 atoms): 313 to 1,144 s each on 16 vCPUs (AMD EPYC, Intel Xeon).", "melt and quench of the insulator on the channel with PET-MAD, 10 runs (282 atoms): 1,027 to 2,028 s each on 16 vCPUs (AMD EPYC).", "r²SCAN relaxation of the stack in our DFT code, 10 runs (372 atoms): 540 to 810 s each on 16 vCPUs (AMD EPYC, Intel Xeon)."]}